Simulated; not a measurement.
{"material": "amorphous LuPrO₃ on monolayer WS₂", "family": "amorphous insulators on monolayer channels", "design": {"channel": "WS2", "host": "Lu", "guest": "Pr", "share": 0.5, "nitrogen": 0}, "what": "one periodic stack of amorphous LuPrO₃ and monolayer WS₂, with two interfaces", "formula": "Lu21Pr21W12H8O67S24", "method": "A stack is periodic, with one perfect trigonal prismatic sheet of 12 formula units between the two faces of a film of the insulator. The film was melted and quenched alone by the learned potential PET-MAD, with every mass set to 25 u, and four hydrogens on each face, which extra anions balance (two H₂O in an oxide). Restraints kept it within 21 Å, the anions apart, and each hydrogen on an anion near its face. That potential, with D3's dispersion, laid the sheet on the film and set the stack's height. Then r²SCAN+rVV10 relaxed its atoms for up to about eight steps at Γ, and r²SCAN at one other k-point lined up the sheet and the film's middle by the potentials at their atoms. The insulator's edges are medians over 6 cells of the glass alone, which PET-MAD quenched and r²SCAN relaxed. They are from PBE0 with 1/ε∞ of exact exchange, in one snapshot of PET-MAD's zero-point and 300 K vibrations. The sheet is cut from the 2H crystal, as r²SCAN+rVV10 relaxes that. Its edges are the free sheet's in HSE06, each moved as spin–orbit coupling moves r²SCAN's. The code is our DFT code, but for the crystal, the spin–orbit shifts and the glass's ε∞, which are VASP's.", "check_against_measurements": {"summary": "This method failed its check, against 20 barriers for holes by photoemission on MoS₂ and WS₂ of one or more layers. A change of insulator was 1.31 eV off (root mean square), where 0.5 was allowed and predicting no change gives 1.28. The values were 1.0 eV off, and the worst, one each of TiO₂ and ZnO, 2.5 eV. Three changes of channel on silica were 0.95 eV off, against 0.57. Six conduction edges by internal photoemission were from 0.4 eV too low to 1.4 eV too high. These figures are from before hydrogen was tethered to the anions in the melt. The channel's gap, which the barrier for electrons subtracts, is unchecked, as are the density, the permittivity and the bonds.", "properties": {}}, "known_limit": "Where our DFT code holds a lanthanide's 4f shell in the core, it uses pslibrary's PAW files with an added f projector. That projector was set by agreement with VASP, so a repeat in VASP isn't wholly independent.", "caveats": ["The barriers rest on the dipoles of the film's faces, which the potential and the assumed amount of hydrogen set, and the standard errors leave that out. The potential feels no long-range field, and nothing keeps a film unpolarised. So a stack's barriers are for the film's middle, between faces whose own can differ by 2 eV. An insulator that is grown on a sheet may meet it quite differently, and its screening of the sheet's gap isn't included.", "A stack has a gap if r²SCAN gives it over 0.3 eV at its one k-point. The others are averaged in, and the mean is unsound if they are the majority.", "The learned potential treated Pr as La. DFT has Pr with its 4f shell in the core, so the edges leave out any 4f levels.", "By our own rule, a cell is partly crystallised if its cations' strongest Bragg peak is over half a perfect crystal's. Glassy ones have 0.15 to 0.4 of it, and some lie between.", "The hybrid's gaps of these glasses can miss those of real films by about 2 eV either way. Silica's is 9.9 eV against a measured 8.9 (Afanas'ev and Stesmans, 2000).", "The quick quench leaves defects in some films, such as molecules of water, or silicon with under four anions."], "this_stack": {"electron_barrier_ev": 3.311, "hole_barrier_ev": -0.096, "r2scan_gap_at_one_k_point_ev": 0.927}, "mean_of_all_stacks": {"electron_barrier_ev": 3.296, "hole_barrier_ev": -0.086, "percent_with_a_gap": 100.0}, "partly_crystallised": false, "strongest_bragg_peak_of_the_cations": 0.453, "closest_pair_across_without_hydrogen": {"atoms": "S–O", "angstrom": 2.97}, "hydrogens_on_no_anion": 0, "oxygens_with_two_or_more_hydrogens": 0, "quench_ps": 15.3, "structure_from_learned_potential": {"lattice_angstrom": [[10.97, 0.0, 0.0], [-5.485, 9.5, 0.0], [0.0, 0.0, 24.782]], "sites_fractional": [["W", 0.155, 0.6404, 0.0577], ["S", 0.8213, 0.3079, 0.9969], ["S", 0.8197, 0.3083, 0.1218], ["W", 0.3214, 0.9748, 0.0582], ["S", 0.9875, 0.6406, 0.9946], ["S", 0.9865, 0.6387, 0.119], ["W", 0.1553, 0.1425, 0.0586], ["S", 0.8207, 0.808, 0.9948], ["S", 0.8231, 0.8082, 0.121], ["W", 0.3214, 0.4761, 0.0591], ["S", 0.988, 0.1415, 0.9966], ["S", 0.9877, 0.1404, 0.1221], ["W", 0.4878, 0.8081, 0.0585], ["S", 0.1543, 0.4732, 0.9953], ["S", 0.1547, 0.4761, 0.1221], ["W", 0.4877, 0.3082, 0.0586], ["S", 0.1555, 0.9757, 0.9952], ["S", 0.1544, 0.9757, 0.1205], ["W", 0.6543, 0.6416, 0.0583], ["S", 0.3227, 0.3109, 0.9965], ["S", 0.3211, 0.3087, 0.1219], ["W", 0.821, 0.9742, 0.0584], ["S", 0.4882, 0.642, 0.9956], ["S", 0.4887, 0.6429, 0.1218], ["W", 0.6536, 0.1408, 0.0588], ["S", 0.3216, 0.8083, 0.9947], ["S", 0.3198, 0.8079, 0.1213], ["W", 0.8189, 0.474, 0.0578], ["S", 0.4881, 0.1418, 0.9954], ["S", 0.487, 0.1415, 0.1217], ["W", 0.9878, 0.8081, 0.0573], ["S", 0.6526, 0.4742, 0.9947], ["S", 0.6533, 0.4744, 0.1208], ["W", 0.9886, 0.3086, 0.0595], ["S", 0.6548, 0.9751, 0.9955], ["S", 0.6548, 0.9749, 0.1211], ["Lu", 0.5655, 0.6725, 0.5836], ["Lu", 0.9147, 0.8524, 0.3953], ["Pr", 0.971, 0.5626, 0.274], ["Pr", 0.2546, 0.8358, 0.3993], ["O", 0.0952, 0.5765, 0.3677], ["Lu", 0.1752, 0.4368, 0.4361], ["O", 0.5633, 0.7836, 0.6658], ["O", 0.8248, 0.0707, 0.656], ["O", 0.083, 0.7954, 0.223], ["Pr", 0.4364, 0.8919, 0.6503], ["O", 0.8694, 0.3086, 0.7338], ["O", 0.262, 0.9467, 0.6696], ["O", 0.6633, 0.6058, 0.6483], ["O", 0.218, 0.6793, 0.7259], ["Pr", 0.8737, 0.3515, 0.5194], ["O", 0.8005, 0.9176, 0.3425], ["O", 0.7822, 0.8391, 0.5784], ["O", 0.8284, 0.8949, 0.4678], ["Pr", 0.2643, 0.1595, 0.3289], ["O", 0.4718, 0.352, 0.4076], ["O", 0.9386, 0.9726, 0.862], ["O", 0.2482, 0.1798, 0.6218], ["O", 0.3474, 0.0731, 0.4022], ["O", 0.3841, 0.8158, 0.3296], ["O", 0.7609, 0.3884, 0.4477], ["O", 0.7283, 0.6237, 0.4148], ["O", 0.652, 0.3608, 0.6694], ["O", 0.0554, 0.0987, 0.2799], ["O", 0.5332, 0.8342, 0.5411], ["O", 0.7252, 0.1175, 0.5002], ["O", 0.2095, 0.9311, 0.3125], ["O", 0.5322, 0.5886, 0.505], ["Lu", 0.1318, 0.0179, 0.8176], ["O", 0.7794, 0.2031, 0.8804], ["O", 0.3049, 0.8784, 0.5583], ["Pr", 0.3874, 0.5734, 0.7096], ["Pr", 0.8043, 0.8407, 0.6773], ["Pr", 0.0038, 0.211, 0.8718], ["O", 0.5527, 0.0827, 0.7117], ["O", 0.4959, 0.2654, 0.2942], ["Pr", 0.9217, 0.8707, 0.2598], ["O", 0.4844, 0.2164, 0.5048], ["O", 0.4926, 0.9498, 0.4383], ["Pr", 0.4039, 0.1971, 0.6933], ["Lu", 0.9897, 0.115, 0.476], ["O", 0.3441, 0.1465, 0.7846], ["O", 0.2114, 0.3017, 0.4872], ["Pr", 0.5748, 0.775, 0.4429], ["O", 0.0159, 0.757, 0.4464], ["O", 0.081, 0.0755, 0.403], ["O", 0.2287, 0.1795, 0.887], ["O", 0.7131, 0.7166, 0.7602], ["Lu", 0.2975, 0.173, 0.4629], ["Lu", 0.1029, 0.8117, 0.724], ["Lu", 0.9098, 0.7869, 0.5208], ["O", 0.7595, 0.5802, 0.2429], ["Pr", 0.4071, 0.3571, 0.8233], ["Lu", 0.8187, 0.5566, 0.62], ["Lu", 0.2965, 0.685, 0.5323], ["O", 0.9086, 0.4161, 0.6209], ["O", 0.961, 0.1875, 0.5539], ["O", 0.1124, 0.4908, 0.5159], ["O", 0.1104, 0.01, 0.5159], ["O", 0.6337, 0.3792, 0.8017], ["O", 0.7048, 0.8601, 0.2351], ["Pr", 0.5991, 0.1889, 0.3977], ["O", 0.9627, 0.2684, 0.4309], ["Pr", 0.6481, 0.2147, 0.2539], ["O", 0.6934, 0.1091, 0.3296], ["O", 0.9161, 0.6164, 0.7051], ["Lu", 0.6869, 0.5147, 0.7338], ["Pr", 0.6589, 0.1731, 0.7966], ["Lu", 0.2852, 0.5875, 0.3247], ["O", 0.205, 0.6283, 0.255], ["Lu", 0.7546, 0.0157, 0.5712], ["Lu", 0.7342, 0.221, 0.6624], ["O", 0.4531, 0.4148, 0.7317], ["O", 0.9884, 0.7828, 0.6051], ["O", 0.1496, 0.3909, 0.6823], ["O", 0.786, 0.556, 0.5366], ["O", 0.2018, 0.3756, 0.3533], ["O", 0.3276, 0.6605, 0.4469], ["O", 0.6037, 0.0839, 0.5995], ["O", 0.5099, 0.6612, 0.3362], ["Lu", 0.2987, 0.8548, 0.257], ["Lu", 0.0258, 0.4899, 0.6953], ["O", 0.3922, 0.5958, 0.802], ["Pr", 0.1838, 0.3353, 0.5843], ["O", 0.5164, 0.983, 0.2411], ["O", 0.0275, 0.9606, 0.7358], ["O", 0.9156, 0.7146, 0.3314], ["Lu", 0.1826, 0.9705, 0.5911], ["Lu", 0.6019, 0.8886, 0.3044], ["O", 0.0759, 0.4702, 0.8475], ["O", 0.1435, 0.2361, 0.8005], ["Lu", 0.6107, 0.4579, 0.4758], ["O", 0.8084, 0.0644, 0.7916], ["Pr", 0.9501, 0.1857, 0.3385], ["O", 0.7749, 0.4145, 0.3338], ["O", 0.1497, 0.8315, 0.8071], ["O", 0.513, 0.9134, 0.8436], ["Lu", 0.8984, 0.5614, 0.3989], ["Pr", 0.2655, 0.702, 0.8236], ["Pr", 0.9972, 0.1736, 0.7266], ["Pr", 0.7187, 0.8505, 0.8299], ["O", 0.9155, 0.3145, 0.2564], ["Lu", 0.5087, 0.0344, 0.5181], ["Pr", 0.6096, 0.5102, 0.3318], ["O", 0.3394, 0.5861, 0.5991], ["H", 0.6704, 0.8717, 0.201], ["H", 0.9689, 0.3066, 0.2271], ["H", 0.0651, 0.7641, 0.1861], ["H", 0.7137, 0.5605, 0.2082], ["H", 0.2443, 0.151, 0.9217], ["H", 0.7646, 0.2462, 0.9118], ["H", 0.5236, 0.9495, 0.8798], ["H", 0.9876, 0.4661, 0.8547]]}, "structure_after_r2scan": {"lattice_angstrom": [[10.97, 0.0, 0.0], [-5.485, 9.5, 0.0], [0.0, 0.0, 24.782]], "sites_fractional": [["W", 0.0932, 0.6349, 0.0558], ["S", 0.7594, 0.3016, 0.9942], ["S", 0.7587, 0.3018, 0.1201], ["W", 0.2597, 0.9687, 0.056], ["S", 0.9263, 0.6335, 0.9916], ["S", 0.924, 0.6344, 0.1175], ["W", 0.0939, 0.1359, 0.056], ["S", 0.7594, 0.8015, 0.9909], ["S", 0.761, 0.8008, 0.1175], ["W", 0.2596, 0.4697, 0.0571], ["S", 0.9277, 0.1371, 0.9931], ["S", 0.9258, 0.1336, 0.1195], ["W", 0.4281, 0.8026, 0.0557], ["S", 0.0928, 0.4679, 0.9933], ["S", 0.093, 0.4698, 0.1205], ["W", 0.4256, 0.3017, 0.0561], ["S", 0.0943, 0.9699, 0.9919], ["S", 0.0917, 0.9686, 0.1187], ["W", 0.5929, 0.6352, 0.0549], ["S", 0.2598, 0.3053, 0.9936], ["S", 0.2596, 0.3018, 0.1201], ["W", 0.7595, 0.9678, 0.0549], ["S", 0.4249, 0.6346, 0.9923], ["S", 0.4287, 0.6368, 0.1196], ["W", 0.5929, 0.1338, 0.0566], ["S", 0.2603, 0.802, 0.9924], ["S", 0.2623, 0.8027, 0.1188], ["W", 0.7581, 0.4679, 0.0557], ["S", 0.4274, 0.1351, 0.9931], ["S", 0.426, 0.1349, 0.1199], ["W", 0.9271, 0.8022, 0.0542], ["S", 0.5915, 0.467, 0.9919], ["S", 0.5918, 0.4692, 0.1187], ["W", 0.9269, 0.3026, 0.057], ["S", 0.5932, 0.9693, 0.9919], ["S", 0.5945, 0.9675, 0.1194], ["Lu", 0.5809, 0.6677, 0.5844], ["Lu", 0.9326, 0.8603, 0.3953], ["Pr", 0.9887, 0.5784, 0.2772], ["Pr", 0.2723, 0.8351, 0.4041], ["O", 0.1097, 0.5975, 0.3622], ["Lu", 0.2083, 0.437, 0.4404], ["O", 0.5846, 0.7812, 0.6665], ["O", 0.8446, 0.0599, 0.6593], ["O", 0.0843, 0.7948, 0.2175], ["Pr", 0.4591, 0.8907, 0.649], ["O", 0.8951, 0.3066, 0.7346], ["O", 0.2819, 0.9408, 0.6712], ["O", 0.6749, 0.5953, 0.6473], ["O", 0.2426, 0.6739, 0.7272], ["Pr", 0.8964, 0.3514, 0.5199], ["O", 0.8276, 0.9411, 0.3424], ["O", 0.7959, 0.8319, 0.5772], ["O", 0.8432, 0.8928, 0.4679], ["Pr", 0.2794, 0.1822, 0.3353], ["O", 0.4917, 0.3593, 0.4059], ["O", 0.9517, 0.958, 0.8657], ["O", 0.2669, 0.1774, 0.6246], ["O", 0.3469, 0.0701, 0.4023], ["O", 0.3982, 0.835, 0.3284], ["O", 0.7726, 0.3837, 0.4493], ["O", 0.7443, 0.6259, 0.418], ["O", 0.6728, 0.3543, 0.672], ["O", 0.0819, 0.137, 0.28], ["O", 0.5506, 0.8343, 0.5414], ["O", 0.7575, 0.1098, 0.5005], ["O", 0.1945, 0.9457, 0.3049], ["O", 0.5359, 0.5818, 0.5052], ["Lu", 0.1497, 0.0102, 0.8178], ["O", 0.8069, 0.2217, 0.882], ["O", 0.3265, 0.8838, 0.5586], ["Pr", 0.4138, 0.5724, 0.7089], ["Pr", 0.8283, 0.8327, 0.6753], ["Pr", 0.0115, 0.1961, 0.8672], ["O", 0.5754, 0.0769, 0.7129], ["O", 0.5092, 0.2671, 0.3028], ["Pr", 0.9655, 0.9069, 0.2653], ["O", 0.5009, 0.2121, 0.5018], ["O", 0.5129, 0.9567, 0.4375], ["Pr", 0.4265, 0.1904, 0.6944], ["Lu", 0.9914, 0.1173, 0.4779], ["O", 0.3598, 0.1365, 0.7841], ["O", 0.2297, 0.295, 0.4913], ["Pr", 0.5924, 0.7768, 0.444], ["O", 0.0358, 0.7642, 0.4439], ["O", 0.0931, 0.0861, 0.4058], ["O", 0.2502, 0.1736, 0.8878], ["O", 0.734, 0.7111, 0.7579], ["Lu", 0.2966, 0.1519, 0.4696], ["Lu", 0.1222, 0.8054, 0.725], ["Lu", 0.9255, 0.7861, 0.5214], ["O", 0.7506, 0.5014, 0.2369], ["Pr", 0.4195, 0.3528, 0.8202], ["Lu", 0.8339, 0.5497, 0.6204], ["Lu", 0.3168, 0.6882, 0.5339], ["O", 0.9267, 0.4107, 0.6203], ["O", 0.9827, 0.1898, 0.5587], ["O", 0.1371, 0.4901, 0.5187], ["O", 0.1201, 0.0011, 0.5195], ["O", 0.652, 0.374, 0.8043], ["O", 0.7363, 0.8818, 0.2353], ["Pr", 0.5991, 0.1969, 0.3956], ["O", 0.9904, 0.2868, 0.4339], ["Pr", 0.6714, 0.2388, 0.2586], ["O", 0.7096, 0.1213, 0.3301], ["O", 0.9359, 0.6104, 0.7052], ["Lu", 0.707, 0.508, 0.7355], ["Pr", 0.6829, 0.1752, 0.7961], ["Lu", 0.3026, 0.6034, 0.3248], ["O", 0.2263, 0.6464, 0.2529], ["Lu", 0.7768, 0.0128, 0.5745], ["Lu", 0.7566, 0.2165, 0.6635], ["O", 0.4723, 0.4076, 0.7305], ["O", 0.9997, 0.7819, 0.6096], ["O", 0.1737, 0.3884, 0.6819], ["O", 0.8075, 0.5547, 0.5363], ["O", 0.2262, 0.3921, 0.355], ["O", 0.3391, 0.6666, 0.4463], ["O", 0.628, 0.0848, 0.5996], ["O", 0.5318, 0.6828, 0.3407], ["Lu", 0.3109, 0.8739, 0.2585], ["Lu", 0.0481, 0.486, 0.6941], ["O", 0.4295, 0.5968, 0.8035], ["Pr", 0.2061, 0.3385, 0.5861], ["O", 0.528, 0.9976, 0.2374], ["O", 0.0441, 0.9552, 0.7362], ["O", 0.9043, 0.7142, 0.3276], ["Lu", 0.198, 0.9661, 0.5949], ["Lu", 0.6226, 0.9046, 0.3045], ["O", 0.1221, 0.4775, 0.8598], ["O", 0.1652, 0.2321, 0.8006], ["Lu", 0.6212, 0.4537, 0.4774], ["O", 0.8423, 0.0758, 0.796], ["Pr", 0.9632, 0.2023, 0.3413], ["O", 0.7916, 0.4205, 0.3367], ["O", 0.1687, 0.8252, 0.8082], ["O", 0.538, 0.9097, 0.8428], ["Lu", 0.9102, 0.5601, 0.4023], ["Pr", 0.2926, 0.6982, 0.8212], ["Pr", 0.0253, 0.1725, 0.7246], ["Pr", 0.7343, 0.8477, 0.8244], ["O", 0.9359, 0.3343, 0.2591], ["Lu", 0.5364, 0.0372, 0.5175], ["Pr", 0.6312, 0.521, 0.3346], ["O", 0.3566, 0.5926, 0.6029], ["H", 0.698, 0.8957, 0.2026], ["H", 0.997, 0.3264, 0.2331], ["H", 0.0656, 0.7486, 0.1831], ["H", 0.7256, 0.5323, 0.2047], ["H", 0.2761, 0.1389, 0.9189], ["H", 0.7998, 0.2918, 0.9028], ["H", 0.5491, 0.9488, 0.8786], ["H", 0.0349, 0.4758, 0.8674]]}, "definitions": "The barrier for holes is the channel's valence edge less the insulator's, and that for electrons is the insulator's conduction edge less the channel's. By our own rule, the glass's valence edge passes over one filled level for every 20 anions, which in oxides usually puts it 0.2 to 0.7 eV under the highest, and with nitrogen can put it further. Its conduction edge passes over up to as many empty levels that are spread over fewer than ten atoms.", "run_times": ["r²SCAN and HSE06 on the channel in our DFT code, 2 runs (3 to 12 atoms): 22 to 28 s each on 16 vCPUs (AMD EPYC, Intel Xeon).", "melt, quench and vibrations of the glass with PET-MAD, 6 runs (95 atoms): 1,451 to 1,990 s each on 4 vCPUs (AMD EPYC).", "r²SCAN relaxation of the glass in our DFT code, 6 runs (95 atoms): 149 to 1,392 s each on 16 vCPUs (AMD EPYC, Intel Xeon).", "levels of the glass in our DFT code, once with HSE06 and twice with dielectric-dependent PBE0, 6 runs (95 atoms): 384 to 648 s each on 16 vCPUs (AMD EPYC).", "melt and quench of the film with PET-MAD, 16 runs (117 atoms): 1,520 to 2,003 s each on 4 vCPUs (AMD EPYC).", "relaxation of the sheet on the film with PET-MAD and D3, 16 runs (153 atoms): 268 to 1,030 s each on 4 vCPUs (AMD EPYC, Intel Xeon).", "r²SCAN+rVV10 relaxation of the stack in our DFT code, 15 runs (153 atoms): 112 to 202 s each on 16 vCPUs (AMD EPYC).", "r²SCAN+rVV10 relaxation of the stack in our DFT code, with no result as it stopped with an error, 2 runs: 18 s each on 16 vCPUs (AMD EPYC)."]}